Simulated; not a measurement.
{"formula": "HfRhCu4", "space_group": "F-43m", "property": "plasma frequency and Fermi velocity", "method": {"name": "r²SCAN", "program": "The DFT code and BoltzTraP2 26.3.1", "known_error": "In our tests on 28 metals, its plasma frequencies missed the measured ones by 13% in the median and were mostly too high, most of all in the magnets Fe and FeSn, at 1.7 and 2.6 times the measured."}, "notes": ["BoltzTraP2 interpolated the bands from 560 irreducible k-points. The sums over the Fermi surface are at 300 K, without spin–orbit coupling. The plasma frequency is Drude's, unscreened. All electrons are taken to have one mean free path λ, which isn't calculated. Correlations that make electrons heavier are left out."], "values": {"plasma_frequency_eV": 3.93, "rms_fermi_velocity_1e5_m_per_s": 3.24, "resistivity_times_mean_free_path_1e-16_ohm_m2": 11.2}, "structure": {"cell": {"a": 6.797}, "sites": [["Hf", "4a", 0, 0, 0], ["Rh", "4c", 0.25, 0.25, 0.25], ["Cu", "16e", 0.6245, 0.6245, 0.6245]], "relaxed_in": "r²SCAN", "starting_structure": "a calculated one from the Alexandria database"}, "ground_state": {"method": "r²SCAN", "program": "dft", "energy_above_hull_meV_per_atom": 16, "magnetic_order": "none"}, "notes_on_the_results": {"notes": ["On their own k-mesh, these sums have 0.74 states per eV and atom at the Fermi level."]}, "run_times": {"this_property": ["r²SCAN single point with band energies, 6 runs (6 atoms, 8×8×8 k-mesh): from 9 s (bands at 45 k-points) to 33 s (bands at 320 k-points) on 4 vCPUs (AMD EPYC), summing to 2.2 min.", "r²SCAN single point with band energies (6 atoms, 8×8×8 k-mesh, bands at 560 k-points): 13 s on 16 vCPUs (AMD EPYC).", "BoltzTraP2, band interpolation and Boltzmann transport, 4 runs (6 atoms, 4 bands): from 5 s (45 irreducible k-points) to 9 s (560 irreducible k-points) on 4 vCPUs (AMD EPYC), summing to 26 s.", "Together these used 14 vCPU-minutes."]}}